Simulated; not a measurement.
{"formula": "Ca2PdAuN", "space_group": "P4/mmm", "property": "magnetic moments under pressure", "method": {"name": "r²SCAN, from cells of slightly less and more volume with the shape and atoms relaxed, at 0 K", "program": "dft", "known_error": "In our tests of r²SCAN on three strongly magnetic metals, the net moment's fall with pressure was within 12% of the measured one in two of them, but three times too small in YFe₂, and in 29 crystals whose d ln m/d ln V was 1 or more, another meta-GGA found no magnetic order in half, and typically differed by a factor of two in the rest."}, "notes": ["The values leave out spin–orbit coupling."], "caution": "The crystal's structure or ground state is in some doubt; see the notes after the results.", "values": {"log_moment_slope_with_log_volume": 1.75, "hydrostatic_bulk_modulus_GPa": 77.1}, "structure": {"cell": {"a": 4.889, "c": 3.982}, "sites": [["Ca", "2e", 0, 0.5, 0.5], ["Pd", "1a", 0, 0, 0], ["Au", "1c", 0.5, 0.5, 0], ["N", "1b", 0, 0, 0.5]], "relaxed_in": "r²SCAN", "starting_structure": "a calculated one from the Alexandria database"}, "ground_state": {"method": "r²SCAN", "program": "dft", "energy_above_hull_meV_per_atom": 61, "magnetic_order": "antiferromagnetic"}, "notes_on_the_results": {"notes": ["With 2% less and more volume (steps of 0.02 in ln V), and the shape and atoms relaxed, in the same magnetic order, the pressure changes by +1.61 and −1.47 GPa, which is a bulk modulus of 77.1 GPa. Each 1% of volume changes a by 0.43% and c by 0.15%.", "The integral of the spin density's size, which is 0.09 μB per atom, changes by −3.65% when squeezed and by +3.33% when stretched, so d ln m/d ln V is 1.75.", "The remaining notes are on the crystal's structure and ground state.", "Only some starts reach its moments, and DFT often gives such a metal moments that the real one lacks, so this one's may not be real."]}, "run_times": {"this_property": ["r²SCAN relaxation in a fixed cell, 5 runs (10 atoms, 448 k-points, spin-polarised, 1 step): 12 to 33 s each on 16 vCPUs, summing to 1.7 min."]}}